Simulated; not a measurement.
{"formula": "Nb", "space_group": "Im-3m", "property": "relaxed structure and ground state", "method": {"name": "AM05", "program": "VASP 6.6.1", "in_general": "The crystal is relaxed with density functional theory in VASP, a plane-wave PAW code, using AM05, a GGA functional, with spin. DFT starts from a learned potential's guess (PET-MAD or PET-OMat) where that lies near the starting structure, and from the starting structure too where the guess goes far. A few collinear magnetic orders are tried wherever a moment survives, and the relaxation keeps the starting symmetry unless such an order lowers it. All this is at 0 K, for perfectly ordered crystals, without zero-point energy, spin–orbit coupling, a Hubbard U or long-range dispersion forces. VASP gives the energies, forces and stresses, and our own optimiser moves the atoms and the cell, with the stress corrected for the finite cutoff."}, "structure": {"cell": {"a": 3.269}, "sites": [["Nb", "2a", 0, 0, 0]], "relaxed_in": "AM05", "starting_structure": "a measured one from the Crystallography Open Database", "before_relaxation": {"space_group": "Im-3m", "cell": {"a": 3.306}, "sites": [["Nb", "2a", 0, 0, 0]]}}, "values": {"volume_Å3_per_atom": 17.47, "density_g_per_cm3": 8.83, "formation_energy_eV_per_atom": 0.0, "band_gap_eV": 0.0, "magnetic_order": "none"}, "measured": ["Measured at an unlisted temperature: a = 3.300 Å (Wyckoff, Crystal Structures, volume 1, 1963; COD 9008546). The relaxed volume is 2.8% smaller.", "The calculation began from the structure of COD 1539041 (Roberge, Journal of the Less-Common Metals 40, 161, 1975)."], "notes_on_the_results": {"notes": ["Relaxed Nb: space group Im-3m, 1 atom in the primitive cell, 17.47 Å³ per atom, 8.83 g/cm³", "Neighbours: Nb has 14 Nb (8 at 2.83 and 6 at 3.27 Å).", "Formation energy: 0.000 eV per atom, from bcc Nb (space group Im-3m).", "Magnetism: no moments. No lower state came from starting with parallel or opposed spins. The first, coarse run had moments, which died in the relaxation.", "Band gap (AM05): none, so it is a metal. The density of states at the Fermi level, averaged over about 0.1 eV, is 1.46 per eV per atom."]}, "run_times": {"this_calculation": ["VASP, AM05 single point, 6 runs (light settings): from 6 s (1 atom, 13×13×13 k-mesh) to 23 s (2 atoms, 1,024 k-points, spin-polarised) on 16 vCPUs, summing to 74 s.", "The learned potential PET-OMat, finite-difference Hessian to precondition DFT's relaxation, 3 runs (1 atom): 9 to 11 s each on 4 vCPUs (AMD EPYC), summing to 31 s.", "VASP, AM05 relaxation, 3 runs (1 atom, 3 steps): from 30 s to 37 s (both of those: 14×14×14 k-mesh, spin-polarised) on 16 vCPUs, summing to 1.7 min.", "VASP, AM05 single point with band energies (1 atom, 14×14×14 k-mesh, bands at 232 k-points): 13 s on 16 vCPUs (AMD EPYC).", "Together these used 53 vCPU-minutes."]}}